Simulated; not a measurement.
{"formula": "C26H34N4O6S2", "space_group": "P-1", "property": "band gap", "method": {"name": "HSE06, without phonons or spin–orbit coupling, but for the values that name the coupling", "program": "dft", "known_error": "In our tests on crystals of molecules or rare-gas atoms, HSE06's gap was 2 to 4.6 eV narrower than our G₀W₀'s and 3.8 narrower than one measured band gap, though 0.3 above one edge of absorption."}, "notes": ["Coordinates of k are in the reciprocal axes of the conventional cell."], "structure": {"cell": {"a": 7.159, "b": 10.482, "c": 10.336, "alpha": 108.04, "beta": 103.17, "gamma": 108.34}, "sites": [["C", "2i", 0.0066, 0.0329, 0.3527], ["C", "2i", 0.0127, 0.4314, 0.8186], ["C", "2i", 0.0603, 0.7462, 0.5645], ["C", "2i", 0.052, 0.6959, 0.9006], ["C", "2i", 0.0639, 0.954, 0.998], ["C", "2i", 0.0703, 0.2088, 0.099], ["C", "2i", 0.0868, 0.4658, 0.1985], ["C", "2i", 0.1311, 0.8958, 0.6443], ["C", "2i", 0.1548, 0.3352, 0.5172], ["C", "2i", 0.2205, 0.1164, 0.4341], ["C", "2i", 0.2943, 0.1627, 0.7945], ["C", "2i", 0.2946, 0.2673, 0.5169], ["C", "2i", 0.4252, 0.568, 0.6911], ["H", "2i", 0.0269, 0.7737, 0.2597], ["H", "2i", 0.1192, 0.7076, 0.0122], ["H", "2i", 0.1331, 0.484, 0.3137], ["H", "2i", 0.1428, 0.2221, 0.2105], ["H", "2i", 0.1404, 0.9675, 0.1091], ["H", "2i", 0.1641, 0.6903, 0.5604], ["H", "2i", 0.1851, 0.7356, 0.8662], ["H", "2i", 0.1914, 0.9957, 0.9596], ["H", "2i", 0.1997, 0.2486, 0.0614], ["H", "2i", 0.2334, 0.5024, 0.1773], ["H", "2i", 0.3288, 0.0636, 0.4347], ["H", "2i", 0.3553, 0.374, 0.9045], ["H", "2i", 0.4608, 0.3299, 0.5824], ["H", "2i", 0.4226, 0.6643, 0.0572], ["H", "2i", 0.439, 0.6798, 0.7439], ["H", "2i", 0.4655, 0.5271, 0.774], ["H", "2i", 0.4666, 0.4302, 0.3685], ["O", "2i", 0.1078, 0.7079, 0.2665], ["O", "2i", 0.1909, 0.4749, 0.9073], ["O", "2i", 0.212, 0.4819, 0.5957], ["N", "2i", 0.0899, 0.117, 0.7334], ["N", "2i", 0.4256, 0.3031, 0.8807], ["S", "2i", 0.3891, 0.0247, 0.7514]], "relaxed_in": "r²SCAN+rVV10", "starting_structure": "a measured one from the Crystallography Open Database"}, "values": {"band_gap_eV": 4.26, "gap_type": "direct", "valence_top_at": "zone-boundary point k = (−0.5, 0.5, 0.5)", "conduction_bottom_at": "zone-boundary point k = (−0.5, 0.5, 0.5)", "least_direct_gap_eV": 4.26, "band_gap_with_spin_orbit_eV": 4.26}, "ground_state": {"method": "r²SCAN+rVV10", "program": "dft", "energy_above_hull_meV_per_atom": 153, "band_gap_eV": 3.49, "magnetic_order": "none"}, "notes_on_the_results": {"notes": ["The valence bands are as high at the zone-boundary point k = (0, 0, 0.5), to within 0.01 eV.", "Spin–orbit coupling doesn't change the gap in r²SCAN on this structure, and so is taken not to change HSE06's."]}, "run_times": {"this_property": ["HSE06 single point with band energies (72 atoms, 12 k-points, bands at 8 k-points): 22 s on 32 vCPUs (AMD EPYC).", "r²SCAN single point, 2 runs (72 atoms): 6 s (16 k-points) and 13 s (72 k-points) on 16 vCPUs (AMD EPYC).", "r²SCAN single point with band energies, 3 runs (72 atoms, 16 k-points): from 15 s (bands at 15 k-points) to 38 s (bands at 78 k-points) on 16 vCPUs, summing to 79 s.", "r²SCAN+SOC single point with band energies (72 atoms, 16 k-points, with a search for the band edges over many further k-points): 19 s on 16 vCPUs (AMD EPYC).", "Together these used 43 vCPU-minutes.", "Of these, the runs added for a study of the band edges with spin–orbit coupling (methods run: r²SCAN, r²SCAN+SOC) used 31 vCPU-minutes.", "A calculation may also rest on runs that weren't added for it."]}}